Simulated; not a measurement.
{"formula": "Cu3Ag2Zn4", "space_group": "C2/m", "property": "plasma frequency and Fermi velocity", "method": {"name": "r²SCAN", "program": "The DFT code and BoltzTraP2 26.3.1", "known_error": "In our tests on 28 metals, its plasma frequencies missed the measured ones by 13% in the median and were mostly too high, most of all in the magnets Fe and FeSn, at 1.7 and 2.6 times the measured."}, "notes": ["BoltzTraP2 interpolated the bands from 3989 irreducible k-points. The sums over the Fermi surface are at 300 K, without spin–orbit coupling. The plasma frequency is Drude's, unscreened. All electrons are taken to have one mean free path λ, which isn't calculated. Correlations that make electrons heavier are left out."], "values": {"plasma_frequency_eV": 8.9, "rms_fermi_velocity_1e5_m_per_s": 12.6, "resistivity_times_mean_free_path_1e-16_ohm_m2": 8.06, "lowest_plasma_frequency_eV": 8.44, "highest_plasma_frequency_eV": 9.41, "resistivity_times_mean_free_path_along_best_axis_1e-16_ohm_m2": 7.42, "resistivity_times_mean_free_path_along_worst_axis_1e-16_ohm_m2": 8.73}, "structure": {"cell": {"a": 8.314, "b": 3.835, "c": 8.079, "beta": 106.18}, "sites": [["Cu", "2a", 0, 0, 0], ["Cu", "4i", 0.3399, 0, 0.4443], ["Ag", "4i", 0.3296, 0, 0.776], ["Zn", "4i", 0.0102, 0, 0.3451], ["Zn", "4i", 0.3368, 0, 0.1119]], "relaxed_in": "r²SCAN", "starting_structure": "a calculated one from the Alexandria database"}, "ground_state": {"method": "r²SCAN", "program": "dft", "energy_above_hull_meV_per_atom": 69, "magnetic_order": "none"}, "notes_on_the_results": {"notes": ["The plasma frequency is 9.41 eV at 15° from a, 8.81 along b and 8.44 at 15° from the normal to the ab plane, with a root mean square of 8.90. On their own k-mesh, these sums have 0.26 states per eV and atom at the Fermi level.", "The resistivity times λ is 7.42 × 10⁻¹⁶ Ω m² at 11° from a, 8.13 along b and 8.73 at 11° from the normal to the ab plane, with a harmonic mean of 8.06."]}, "run_times": {"this_property": ["r²SCAN single point with band energies, 10 runs (9 atoms, 384 k-points): from 14 s (bands at 164 k-points) to 27 s (bands at 1,214 k-points) on 16 vCPUs (AMD EPYC), summing to 3.4 min.", "BoltzTraP2, band interpolation and Boltzmann transport, 3 runs (9 atoms, 6 bands): from 12 s (513 irreducible k-points) to 15 s (1,214 irreducible k-points) on 4 vCPUs (AMD EPYC), summing to 40 s.", "BoltzTraP2, band interpolation and Boltzmann transport (9 atoms, 6 bands, 3,989 irreducible k-points): 2.1 min on 32 vCPUs (AMD EPYC).", "Together these used 2.0 vCPU-hours."]}}